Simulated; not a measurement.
{"material": "NaNbO₃/La₀.₅Bi₀.₅ScO₃ on DyScO₃(001)", "family": "junctions of perovskite oxides", "design": {"substrate": "DyScO3", "face": "001", "first": "NaNbO3", "second": "La0.5Bi0.5ScO3"}, "junction": "NaNbO₃/La₀.₅Bi₀.₅ScO₃ on DyScO₃(001)", "structure": "perovskite", "substrate": "DyScO₃", "face": "(001)", "method": {"program": "dft", "version": "0.2.0 for most permittivities and relaxations of superlattices", "settings": "PAW at 520 eV. Each layer is relaxed in r²SCAN as a strained bulk crystal. Its band edges are those of a dielectric-dependent hybrid, which is PBE0 with its share of exact exchange set once to the inverse of the layer's electronic permittivity in r²SCAN. r²SCAN adds the shifts from a finer k-mesh and from spin–orbit coupling. The potentials at the atoms of an r²SCAN superlattice line up the two layers, whose middles are held while the interfaces relax, and the barriers are the mean of its two interfaces'."}, "check_against_measurements": {"summary": "The barrier for holes was compared with five measured junctions (Schafranek et al., 2011; Treske et al., 2015; Baniecki et al., 2017; Kim et al., 2019; Hoffmann et al., 2026), which are too few for a verdict. Two of the five are photoemission values that their authors think 0.3 and 0.4 eV too small, and two more junctions were left out since laboratories disagree. Its mean error was 0.58 eV in a value, more than the measured values' mean size of 0.34 eV, and 0.43 eV in a change between two junctions, which beats predicting no change (0.73 eV) only through one of the five. Two barriers calculated as 1.1 eV were measured as 0.16 and 0.30 eV, and one calculated as −0.54 eV as 0.15 eV. HSE06, which hadn't been chosen beforehand, did better on the same five, with 0.37 eV in a value and 0.16 eV in a change. The barrier for electrons did worse than predicting no change, with a mean error of 1.2 eV on six junctions, whose values were derived from valence offsets and gaps, or from tunnelling fits that their authors call underestimates (Kim et al., 2017 and 2019; Cho et al., 2021). Alloys and the gaps are unchecked.", "properties": {"barrier for holes": {"bar": "missed, with too few cases, an error in a change of 0.43 eV, against a bar of 0.35 and 0.73 for predicting no change, and an error in a value of 0.58 eV, against a bar of 0.17", "least_change_taken_as_resolved": "0.75 eV"}}, "failed": {"barrier for electrons": "an error in a change of 0.83 eV, against a bar of 0.13 and 0.27 for predicting no change"}}, "warnings": "An alloy is one small ordered cell, the interfaces are undoped, and the atoms don't vibrate. Whether a layer could be grown, or would relax its strain, separate or take another structure, is untested. Each bulk layer keeps a centre of inversion, so a ferroelectric is calculated unpolarised. The superlattice's free planes can polarise. In five junctions with a titanate, barring their moves in the plane changed the r²SCAN line-up by up to 0.05 eV. Relaxed in the DFT code's r²SCAN, eleven alloys' lattice constants lay from 0.1% below to 0.8% above the interpolated ones, so an alloy's strains can be out by that much. Two B cations in equal amounts are in rock-salt order, whose gap may be far from a random alloy's. The layers share an AO plane at one interface and a BO₂ plane at the other, and the barriers are the mean of the two. Those planes leave no charge even where the cations' valences differ, so any electron gas is left out.", "definitions": "The barrier for electrons is the second layer's conduction edge less the first's, and that for holes is the first's valence edge less the second's. Of the four methods, the last is the result, and the only one that the check against measurements speaks of. The substrate only sets the lattice in the plane. Strain is positive under tension, against a lattice that in an alloy is interpolated linearly between calculated ones.", "barriers_from_the_first_layer_into_the_second_eV": {"r²SCAN": {"electrons": 1.867, "holes": -0.705}, "HSE06": {"electrons": 1.909, "holes": -0.941}, "dielectric-dependent hybrid": {"electrons": 1.9, "holes": -0.827}, "that hybrid with spin–orbit coupling": {"electrons": 1.241, "holes": -0.83}}, "calculated_alignment": "staggered (type II)", "layers": [{"material": "NaNbO₃", "is_an_ordered_model_of_an_alloy": false, "strains_along_the_cell_vectors_in_the_plane_percent": [1.37, 1.37], "principal_strains_in_the_plane_percent": [1.37, 1.37], "strain_along_the_growth_percent": -0.34, "mean_bonds_A": {"Nb–O": 1.991}, "mean_B_O_B_angles_degrees": {"in the plane": 160.3, "across the plane": 156.5}, "electronic_permittivity_r2scan": 5.59, "share_of_exact_exchange": 0.179, "orbitals_of_the_edges_r2scan": {"valence": {"O 2p": 0.997}, "conduction": {"O 2p": 0.011, "Nb 4d": 0.989}}, "gap_eV": {"r²SCAN": 2.325, "HSE06": 3.227, "dielectric-dependent hybrid": 3.37, "that hybrid with spin–orbit coupling": 3.358}, "structure_before_relaxing_A": {"symbols": ["O", "O", "O", "O", "O", "O", "O", "O", "O", "O", "O", "O", "Nb", "Nb", "Nb", "Nb", "Na", "Na", "Na", "Na"], "cell": [[5.567, 0.0, 0.0], [0.0, 5.567, 0.0], [0.0, 0.0, 7.704046]], "positions": [[1.252575, 1.530925, -0.192598], [4.036075, 1.252575, 0.192598], [1.530925, 4.314425, -0.192598], [4.314425, 4.036075, 0.192598], [0.278355, 0.0, 1.926012], [2.505145, 2.7835, 1.926012], [1.252575, 1.530925, 4.044621], [4.036075, 1.252575, 3.659425], [1.530925, 4.314425, 4.044621], [4.314425, 4.036075, 3.659425], [-0.278355, 0.0, 5.778035], [3.061855, 2.7835, 5.778035], [0.0, 0.0, 0.0], [2.7835, 2.7835, 0.0], [0.0, 0.0, 3.852023], [2.7835, 2.7835, 3.852023], [2.7835, 0.0, 1.926012], [0.0, 2.7835, 1.926012], [2.7835, 0.0, 5.778035], [0.0, 2.7835, 5.778035]]}, "structure_after_relaxing_A": {"symbols": ["O", "O", "O", "O", "O", "O", "O", "O", "O", "O", "O", "O", "Nb", "Nb", "Nb", "Nb", "Na", "Na", "Na", "Na"], "cell": [[5.567, 0.0, 0.0], [0.0, 5.567, 0.0], [0.0, 0.0, 7.740663]], "positions": [[1.254902, 1.52699, 7.457872], [4.038402, 1.25651, 0.282792], [1.528598, 4.31049, 7.457872], [4.312098, 4.04001, 0.282792], [0.398711, 0.05665, 1.935166], [2.384789, 2.84015, 1.935166], [1.254902, 1.52699, 4.153124], [4.038402, 1.25651, 3.58754], [1.528598, 4.31049, 4.153124], [4.312098, 4.04001, 3.58754], [5.168289, -0.05665, 5.805498], [3.182211, 2.72685, 5.805498], [0.0, 0.0, -0.0], [2.7835, 2.7835, -0.0], [0.0, -0.0, 3.870332], [2.7835, 2.7835, 3.870332], [2.817127, -0.10349, 1.935166], [-0.033627, 2.68001, 1.935166], [2.749873, 0.10349, 5.805498], [0.033627, 2.88699, 5.805498]]}}, {"material": "La₀.₅Bi₀.₅ScO₃", "is_an_ordered_model_of_an_alloy": true, "strains_along_the_cell_vectors_in_the_plane_percent": [-2.59, -2.59], "principal_strains_in_the_plane_percent": [-2.59, -2.59], "strain_along_the_growth_percent": 2.6, "mean_bonds_A": {"Sc–O": 2.093}, "mean_B_O_B_angles_degrees": {"in the plane": 144.9, "across the plane": 149.7}, "electronic_permittivity_r2scan": 5.34, "share_of_exact_exchange": 0.187, "orbitals_of_the_edges_r2scan": {"valence": {"O 2p": 0.783, "La 5d": 0.007, "La 4f": 0.011, "Bi 6s": 0.179, "Bi 6p": 0.014}, "conduction": {"O 2s": 0.063, "O 2p": 0.142, "Sc 3d": 0.198, "La 5d": 0.021, "La 4f": 0.027, "Bi 6p": 0.533}}, "gap_eV": {"r²SCAN": 3.486, "HSE06": 4.196, "dielectric-dependent hybrid": 4.443, "that hybrid with spin–orbit coupling": 3.77}, "structure_before_relaxing_A": {"symbols": ["O", "O", "O", "O", "O", "O", "O", "O", "O", "O", "O", "O", "Sc", "Sc", "Sc", "Sc", "La", "Bi", "La", "Bi"], "cell": [[5.567, 0.0, 0.0], [0.0, 5.567, 0.0], [0.0, 0.0, 8.21024]], "positions": [[1.252575, 1.530925, -0.205262], [4.036075, 1.252575, 0.205262], [1.530925, 4.314425, -0.205262], [4.314425, 4.036075, 0.205262], [0.278342, 0.0, 2.05256], [2.505158, 2.7835, 2.05256], [1.252575, 1.530925, 4.310382], [4.036075, 1.252575, 3.899858], [1.530925, 4.314425, 4.310382], [4.314425, 4.036075, 3.899858], [-0.278342, 0.0, 6.15768], [3.061842, 2.7835, 6.15768], [0.0, 0.0, 0.0], [2.7835, 2.7835, 0.0], [0.0, 0.0, 4.10512], [2.7835, 2.7835, 4.10512], [2.7835, 0.0, 2.05256], [0.0, 2.7835, 2.05256], [2.7835, 0.0, 6.15768], [0.0, 2.7835, 6.15768]]}, "structure_after_relaxing_A": {"symbols": ["O", "O", "O", "O", "O", "O", "O", "O", "O", "O", "O", "O", "Sc", "Sc", "Sc", "Sc", "La", "Bi", "La", "Bi"], "cell": [[5.567, 0.0, 0.0], [0.0, 5.567, 0.0], [0.0, 0.0, 8.292104]], "positions": [[1.093883, 1.691827, 7.776756], [3.834966, 1.063681, 0.337476], [1.732034, 4.503319, 7.954627], [4.473117, 3.875173, 0.515348], [0.495151, 0.167753, 2.073026], [2.191912, 2.887911, 2.073026], [1.093883, 1.691827, 4.6614], [3.834966, 1.063681, 3.808575], [1.732034, 4.503319, 4.483528], [4.473117, 3.875173, 3.630704], [5.071849, -0.167753, 6.219078], [3.375088, 2.679089, 6.219078], [0.0, -0.0, -0.0], [2.7835, 2.7835, -0.0], [0.0, -0.0, 4.146052], [2.7835, 2.7835, 4.146052], [2.839102, -0.210016, 2.073026], [-0.056041, 2.600933, 2.073026], [2.727898, 0.210016, 6.219078], [0.056041, 2.966067, 6.219078]]}}], "superlattice": {"thicknesses_A": {"La₀.₅Bi₀.₅ScO₃": 22.8, "NaNbO₃": 25.2}, "atoms_held": [1, 3, 6, 8, 11, 14, 17, 20, 23, 26, 29, 31, 34, 36, 39, 42, 45, 48, 51, 53, 56, 59, 63, 66, 70, 73, 76, 79, 82, 85, 89, 92, 95, 98, 102, 105, 108, 111, 115, 118], "structure_before_relaxing_A": {"symbols": ["O", "O", "O", "O", "O", "O", "O", "O", "O", "O", "O", "O", "O", "O", "O", "O", "O", "O", "O", "O", "O", "O", "O", "O", "O", "O", "O", "O", "O", "O", "O", "O", "O", "Sc", "Sc", "Sc", "Sc", "Sc", "Sc", "Sc", "Sc", "Sc", "Sc", "Sc", "La", "La", "La", "Bi", "Bi", "Bi", "La", "La", "Bi", "Bi", "Bi", "O", "O", "O", "O", "O", "O", "O", "O", "O", "O", "O", "O", "O", "O", "O", "O", "O", "O", "O", "O", "O", "O", "O", "O", "O", "O", "O", "O", "O", "O", "O", "O", "O", "O", "O", "O", "O", "O", "O", "Nb", "Nb", "Nb", "Nb", "Nb", "Nb", "Nb", "Nb", "Nb", "Nb", "Nb", "Nb", "Nb", "Na", "Na", "Na", "Na", "Na", "Na", "Na", "Na", "Na", "Na", "Na", "Na", "Na"], "cell": [[5.567, 0.0, 0.0], [0.0, 5.567, 0.0], [0.0, 0.0, 47.960441]], "positions": [[1.093883, 1.691827, 47.445093], [1.093883, 1.691827, 7.776756], [1.093883, 1.691827, 16.06886], [3.834966, 1.063681, 8.62958], [3.834966, 1.063681, 16.921684], [1.732034, 4.503319, 47.622964], [1.732034, 4.503319, 7.954627], [1.732034, 4.503319, 16.246731], [4.473117, 3.875173, 8.807452], [4.473117, 3.875173, 17.099556], [0.495151, 0.167753, 2.073026], [0.495151, 0.167753, 10.36513], [0.495151, 0.167753, 18.657234], [2.191912, 2.887911, 2.073026], [2.191912, 2.887911, 10.36513], [2.191912, 2.887911, 18.657234], [1.093883, 1.691827, 4.6614], [1.093883, 1.691827, 12.953504], [1.093883, 1.691827, 21.245608], [3.834966, 1.063681, 3.808575], [3.834966, 1.063681, 12.100679], [3.834966, 1.063681, 20.392783], [1.732034, 4.503319, 4.483528], [1.732034, 4.503319, 12.775632], [1.732034, 4.503319, 21.067736], [4.473117, 3.875173, 3.630704], [4.473117, 3.875173, 11.922808], [4.473117, 3.875173, 20.214912], [5.071849, 5.399247, 6.219078], [5.071849, 5.399247, 14.511182], [3.375088, 2.679089, 6.219078], [3.375088, 2.679089, 14.511182], [3.375088, 2.679089, 22.803286], [-0.0, -0.0, 0.0], [-0.0, -0.0, 8.292104], [-0.0, -0.0, 16.584208], [2.7835, 2.7835, 8.292104], [2.7835, 2.7835, 16.584208], [-0.0, -0.0, 4.146052], [-0.0, -0.0, 12.438156], [-0.0, -0.0, 20.73026], [2.7835, 2.7835, 4.146052], [2.7835, 2.7835, 12.438156], [2.7835, 2.7835, 20.73026], [2.839102, 5.356984, 2.073026], [2.839102, 5.356984, 10.36513], [2.839102, 5.356984, 18.657234], [5.510959, 2.600933, 2.073026], [5.510959, 2.600933, 10.36513], [5.510959, 2.600933, 18.657234], [2.727898, 0.210016, 6.219078], [2.727898, 0.210016, 14.511182], [0.056041, 2.966067, 6.219078], [0.056041, 2.966067, 14.511182], [0.056041, 2.966067, 22.803286], [1.254902, 1.52699, 24.45566], [1.254902, 1.52699, 32.196323], [1.254902, 1.52699, 39.936986], [4.038402, 1.25651, 25.021243], [4.038402, 1.25651, 32.761906], [4.038402, 1.25651, 40.502569], [4.038402, 1.25651, 0.282792], [1.528598, 4.31049, 24.45566], [1.528598, 4.31049, 32.196323], [1.528598, 4.31049, 39.936986], [4.312098, 4.04001, 25.021243], [4.312098, 4.04001, 32.761906], [4.312098, 4.04001, 40.502569], [4.312098, 4.04001, 0.282792], [0.398711, 0.05665, 26.673617], [0.398711, 0.05665, 34.41428], [0.398711, 0.05665, 42.154943], [2.384789, 2.84015, 26.673617], [2.384789, 2.84015, 34.41428], [2.384789, 2.84015, 42.154943], [1.254902, 1.52699, 28.891575], [1.254902, 1.52699, 36.632238], [1.254902, 1.52699, 44.372901], [4.038402, 1.25651, 28.325991], [4.038402, 1.25651, 36.066654], [4.038402, 1.25651, 43.807317], [1.528598, 4.31049, 28.891575], [1.528598, 4.31049, 36.632238], [1.528598, 4.31049, 44.372901], [4.312098, 4.04001, 28.325991], [4.312098, 4.04001, 36.066654], [4.312098, 4.04001, 43.807317], [5.168289, 5.51035, 22.803286], [5.168289, 5.51035, 30.543949], [5.168289, 5.51035, 38.284612], [5.168289, 5.51035, 46.025275], [3.182211, 2.72685, 30.543949], [3.182211, 2.72685, 38.284612], [3.182211, 2.72685, 46.025275], [0.0, 0.0, 24.738451], [0.0, 0.0, 32.479114], [0.0, 0.0, 40.219777], [2.7835, 2.7835, 24.738451], [2.7835, 2.7835, 32.479114], [2.7835, 2.7835, 40.219777], [2.7835, 2.7835, -0.0], [0.0, 0.0, 28.608783], [0.0, 0.0, 36.349446], [0.0, 0.0, 44.090109], [2.7835, 2.7835, 28.608783], [2.7835, 2.7835, 36.349446], [2.7835, 2.7835, 44.090109], [2.817127, 5.46351, 26.673617], [2.817127, 5.46351, 34.41428], [2.817127, 5.46351, 42.154943], [5.533373, 2.68001, 26.673617], [5.533373, 2.68001, 34.41428], [5.533373, 2.68001, 42.154943], [2.749873, 0.10349, 22.803286], [2.749873, 0.10349, 30.543949], [2.749873, 0.10349, 38.284612], [2.749873, 0.10349, 46.025275], [0.033627, 2.88699, 30.543949], [0.033627, 2.88699, 38.284612], [0.033627, 2.88699, 46.025275]]}, "structure_after_relaxing_A": {"symbols": ["O", "O", "O", "O", "O", "O", "O", "O", "O", "O", "O", "O", "O", "O", "O", "O", "O", "O", "O", "O", "O", "O", "O", "O", "O", "O", "O", "O", "O", "O", "O", "O", "O", "Sc", "Sc", "Sc", "Sc", "Sc", "Sc", "Sc", "Sc", "Sc", "Sc", "Sc", "La", "La", "La", "Bi", "Bi", "Bi", "La", "La", "Bi", "Bi", "Bi", "O", "O", "O", "O", "O", "O", "O", "O", "O", "O", "O", "O", "O", "O", "O", "O", "O", "O", "O", "O", "O", "O", "O", "O", "O", "O", "O", "O", "O", "O", "O", "O", "O", "O", "O", "O", "O", "O", "O", "Nb", "Nb", "Nb", "Nb", "Nb", "Nb", "Nb", "Nb", "Nb", "Nb", "Nb", "Nb", "Nb", "Na", "Na", "Na", "Na", "Na", "Na", "Na", "Na", "Na", "Na", "Na", "Na", "Na"], "cell": [[5.567, 0.0, 0.0], [0.0, 5.567, 0.0], [0.0, 0.0, 47.960441]], "positions": [[1.14592, 1.776357, 47.740178], [1.093883, 1.691827, 7.776756], [1.088698, 1.698757, 16.083217], [3.834966, 1.063681, 8.62958], [3.820382, 1.059785, 16.906736], [1.800436, 4.502957, 47.791241], [1.732034, 4.503319, 7.954627], [1.72149, 4.506461, 16.242245], [4.473117, 3.875173, 8.807452], [4.44686, 3.903537, 17.126849], [0.469084, 0.192978, 2.089742], [0.495151, 0.167753, 10.36513], [0.49044, 0.18725, 18.665932], [2.242628, 2.892929, 2.060047], [2.191912, 2.887911, 10.36513], [2.216256, 2.936902, 18.673168], [1.102262, 1.703311, 4.660948], [1.093883, 1.691827, 12.953504], [0.994264, 1.789771, 20.978825], [3.862494, 1.100328, 3.806795], [3.834966, 1.063681, 12.100679], [3.851258, 1.105445, 20.272323], [1.75111, 4.532519, 4.457021], [1.732034, 4.503319, 12.775632], [1.574492, 4.408924, 21.252647], [4.466161, 3.895241, 3.654797], [4.473117, 3.875173, 11.922808], [4.503399, 3.859416, 20.41548], [5.074901, 5.410415, 6.223753], [5.071849, 5.399247, 14.511182], [3.37321, 2.682246, 6.222622], [3.375088, 2.679089, 14.511182], [3.179217, 2.615901, 22.844231], [0.018408, 0.005467, 0.006844], [0.0, 0.0, 8.292104], [-0.012083, -0.005558, 16.575336], [2.7835, 2.7835, 8.292104], [2.796667, 2.795888, 16.588504], [-0.00323, 0.001022, 4.156379], [0.0, 0.0, 12.438156], [-0.019326, 0.074281, 20.737717], [2.791692, 2.801513, 4.145408], [2.7835, 2.7835, 12.438156], [2.791072, 2.751964, 20.765896], [2.826471, 5.382366, 2.10923], [2.839102, 5.356984, 10.36513], [2.846682, 5.362581, 18.617327], [5.494725, 2.577293, 2.054676], [5.510959, 2.600933, 10.36513], [5.56628, 2.561203, 18.734902], [2.727509, 0.215371, 6.22246], [2.727898, 0.210016, 14.511182], [0.050964, 2.959592, 6.21685], [0.056041, 2.966067, 14.511182], [0.161129, 3.193746, 22.511427], [1.184273, 1.552822, 24.448867], [1.254902, 1.52699, 32.196323], [1.224067, 1.528877, 39.938349], [3.971529, 1.19604, 25.096882], [4.038402, 1.25651, 32.761906], [4.002402, 1.216121, 40.492154], [3.935405, 1.292651, 0.484901], [1.541785, 4.305634, 24.380643], [1.528598, 4.31049, 32.196323], [1.547389, 4.30304, 39.940997], [4.348574, 3.974179, 25.050902], [4.312098, 4.04001, 32.761906], [4.320492, 3.995503, 40.491173], [4.365612, 3.963004, 0.551523], [0.406008, 0.049158, 26.670508], [0.398711, 0.05665, 34.41428], [0.371984, -0.013983, 42.147713], [2.36474, 2.885033, 26.679701], [2.384789, 2.84015, 34.41428], [2.381582, 2.764756, 42.153572], [1.206691, 1.584498, 28.8792], [1.254902, 1.52699, 36.632238], [1.21421, 1.533859, 44.394955], [3.991265, 1.24146, 28.31341], [4.038402, 1.25651, 36.066654], [3.98701, 1.185026, 43.824873], [1.560834, 4.370392, 28.900779], [1.528598, 4.31049, 36.632238], [1.591484, 4.312503, 44.36112], [4.347302, 4.026231, 28.330367], [4.312098, 4.04001, 36.066654], [4.349854, 3.948712, 43.793078], [5.083596, 5.45215, 22.84302], [5.16829, 5.539372, 30.542506], [5.168289, 5.51035, 38.284612], [5.146077, 5.387401, 45.976581], [3.169721, 2.744514, 30.541707], [3.182211, 2.72685, 38.284612], [3.216502, 2.679154, 46.04582], [-0.053277, 0.159809, 24.745444], [0.0, 0.0, 32.479114], [-0.025057, 0.145735, 40.243634], [2.835646, 2.904038, 24.724056], [2.7835, 2.7835, 32.479114], [2.80511, 2.922851, 40.193366], [2.730397, 2.80716, -0.079135], [0.022666, -0.144509, 28.609629], [0.0, 0.0, 36.349446], [-0.038363, 0.138249, 44.146354], [2.756196, 2.637671, 28.593619], [2.7835, 2.7835, 36.349446], [2.804478, 2.916496, 44.032829], [2.797071, 5.401936, 26.745823], [2.817127, 5.46351, 34.41428], [2.737557, 5.650303, 42.144043], [5.552623, 2.659333, 26.732498], [5.533373, 2.68001, 34.41428], [5.599085, 2.867781, 42.125165], [2.734722, 0.211818, 22.763114], [2.775775, 0.032977, 30.584368], [2.749873, 0.10349, 38.284612], [2.764556, 0.182479, 45.952357], [0.003261, 2.809748, 30.579341], [0.033627, 2.88699, 38.284612], [0.020375, 2.990752, 45.942875]]}}, "run_times": ["r²SCAN relaxation of a strained layer in the DFT code, 4 runs (20 atoms): 31 to 76 s each on 16 vCPUs (AMD EPYC, Intel Xeon).", "r²SCAN bands and permittivity of a strained layer in the DFT code, 2 runs (20 atoms): 49 to 80 s each on 16 vCPUs (AMD EPYC).", "r²SCAN, HSE06, dielectric-dependent hybrid and spin–orbit levels of a strained layer in the DFT code, 2 runs (20 atoms): 121 to 231 s each on 16 vCPUs (Intel Xeon).", "r²SCAN relaxation of the superlattice (120 atoms): 318 s on 16 vCPUs (Intel Xeon)."]}